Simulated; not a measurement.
{"formula": "Rb2ZnPu3O12", "space_group": "R-3m", "property": "relaxed structure and formation energy", "method": {"name": "r²SCAN", "program": "dft", "known_error": "On compounds of Pa to Cm in our tests, with or without rVV10, it missed over 50 measured formation enthalpies by 0.07 to 0.08 eV per atom and 147 volumes by 2.2% on average."}, "notes": ["A learned potential took the relaxation's first steps, and DFT finished it. No distortion of lower symmetry was looked for, except any that an order of spins or orbitals brings, so the crystal may be unstable against one.", "The values with spin–orbit coupling rest on a further run, with no atom moved and the spins started along c. All the others leave it out. With Pa to Cm we haven't tested the coupling's effect on the formation energy against measurement, and it can differ much between functionals and between programs.", "The hull is built from a list of measured and predicted phases of these elements, in the same method. Most of those were relaxed by a learned potential and then loosely by DFT, which in a few left the potential's cell as it was.", "In our tests the cohesive energies of Th to Cm missed by up to 1 eV per atom.", "The density takes Pu's mass number as 244.", "A label such as O1 counts that element's sites, in the structure's order.", "The formation energy is relative to bcc Rb, hcp Zn, distorted δ-Pu (not its usual form, antiferromagnetic in r²SCAN, unlike the real metal) and O₂ molecules.", "Our list of phases has no other structure of this formula, so none was compared.", "A partly filled 5f shell has several states in r²SCAN, and a calculation can end in one that is up to 0.1 eV per atom above the lowest, with another gap and another ranking of the magnetic orders.", "The moments on plutonium are the spins alone, without the orbital moment, which opposes the spin and is usually as large or larger. The real moments on plutonium, and their order, may be quite different, or they may vanish.", "Plutonium has no stable isotope, so this crystal is radioactive.", "Its gap is called direct or indirect in the zone of the magnetic cell, which is twice as large as the crystal's primitive cell and folds its bands. r²SCAN puts the filled 5f levels of plutonium too high and the empty ones too low, so the real gap may be much wider than r²SCAN's, as it was by 1.5 to 2 eV in our tests of three dioxides.", "With spin–orbit coupling a gap in r²SCAN is usually too narrow, so it needn't be nearer the real one than the gap without.", "r²SCAN can choose the wrong magnetic order, or give one to a crystal that really has none."], "caution": "Some of these results are doubtful; see the notes after them.", "values": {"formation_energy_eV_per_atom": -2.327, "energy_above_hull_meV_per_atom": 61, "cohesive_energy_eV_per_atom": 4.93, "band_gap_eV": 1.08, "gap_is_direct": false, "least_direct_gap_eV": 1.14, "density_g_per_cm3": 6.32, "volume_Å3_per_atom": 16.93, "magnetic_order": "antiferromagnetic", "kind_of_order_is_decided_in_this_method": false, "net_moment_μB_per_formula_unit": 0.0, "formation_energy_with_spin_orbit_eV_per_atom": -2.418, "band_gap_with_spin_orbit_eV": 0.77, "dimensions_of_bonding": 3, "is_polar": false, "nearest_neighbours_Å": {"Pu–O": 1.85, "Zn–O": 2.06, "Rb–O": 3.23}, "neighbours": {"Rb": "12 O at 3.23 to 3.80 Å [6 more O at 3.96 Å]", "Zn": "6 O at 2.06 Å [ZnO₆ octahedron, angles 86 to 94°]", "Pu": "6 O (2 at 1.85 and 4 at 2.10 Å, the nearest two 180° apart) [PuO₆ octahedron, uneven bonds]", "O1": "2 Pu at 2.10 Å (136° apart) and 3 Rb (1 at 3.23, 1 at 3.60 and 1 at 3.80 Å)", "O2": "1 Pu at 1.85 Å, 1 Zn at 2.06 Å and 1 Rb at 3.33 Å"}, "shortest_distances_of_other_pairs_Å": {"Zn–Pu": 3.66, "Pu–Pu": 3.91}, "lowest_mixture_of_other_formulas": [{"formula": "RbPuO4", "space_group": "P2_1/c", "share_of_atoms": 0.667, "formation_energy_eV_per_atom": -2.411, "structure_is_by_analogy": true}, {"formula": "PuO2", "space_group": "Fm-3m", "share_of_atoms": 0.167, "formation_energy_eV_per_atom": -3.581, "structure_is_from": "the Materials Project"}, {"formula": "ZnO", "space_group": "P6_3mc", "share_of_atoms": 0.111, "formation_energy_eV_per_atom": -1.636, "structure_is_from": "the Materials Project"}, {"formula": "O2", "space_group": "C2/m", "share_of_atoms": 0.056, "formation_energy_eV_per_atom": -0.028, "structure_is_from": "the Materials Project"}], "energy_above_that_mixture_meV_per_atom": 61}, "structure": {"cell": {"a": 7.813, "c": 17.289}, "sites": [["Rb", "6c", 0, 0, 0.3751], ["Zn", "3a", 0, 0, 0], ["Pu", "9d", 0.5, 0, 0.5], ["O", "18h", 0.1301, 0.8699, 0.1933], ["O", "18h", 0.128, 0.872, 0.9358]], "relaxed_in": "r²SCAN", "before_relaxation": {"source": "a calculated one from the Alexandria database", "space_group": "R-3m", "cell": {"a": 7.875, "c": 17.71}, "sites": [["Rb", "6c", 0, 0, 0.3754], ["Zn", "3a", 0, 0, 0], ["Pu", "9d", 0.5, 0, 0.5], ["O", "18h", 0.1291, 0.8709, 0.1906], ["O", "18h", 0.1287, 0.8713, 0.9356]]}}, "notes_on_the_results": {"notes": ["The lowest orders lie so close that the rougher and the final runs rank them differently, so the kind of order isn't decided.", "Through its 6 O, Zn shares corners with 6 Pu. Through its 6 O, Pu shares corners with 2 Zn and 4 Pu (Pu–O–Pu 136°). That count leaves out Rb.", "In its magnetic order, a distortion strains the crystal by up to 1.0% and shifts atoms by up to 0.09 Å, which is averaged out in the structure that is given. Before that averaging, 2/3 of Pu has 6 O at 1.86 to 2.10 Å and 1/3 has 6 O (2 at 1.82 and 4 at 2.19 Å).", "Its band edges weren't searched for again with spin–orbit coupling, so its gap with that may be too wide."]}, "run_times": {"relaxation_and_ground_state": ["The learned potential PET-OMat, first guess at the structure, which DFT may not use (18 atoms): 9 s on 4 vCPUs (Intel Xeon).", "r²SCAN single point, 4 runs (18 atoms): from 36 s (108 k-points, light settings) to 59 s (98 k-points, spin-polarised, light settings) on 4 vCPUs (Intel Xeon), summing to 3.2 min.", "r²SCAN single point, 19 runs (spin-polarised): from 21 s (36 atoms, 49 k-points, light settings) to 4.4 min (36 atoms, 64 k-points, light settings) on 16 vCPUs, summing to 32 min.", "r²SCAN relaxation, 3 runs (spin-polarised): from 1.8 min (18 atoms, 5×5×5 k-mesh, 8 steps) to 17 min (36 atoms, 36 k-points, 13 steps) on 16 vCPUs (Intel Xeon), summing to 27 min.", "r²SCAN single point with band energies, 3 runs (36 atoms, spin-polarised): from 55 s (12 k-points, bands at 11 k-points) to 5.9 min (75 k-points, bands at 50 k-points) on 16 vCPUs (Intel Xeon), summing to 11 min.", "r²SCAN+SOC single point with band energies (36 atoms, 12 k-points, bands at 11 k-points): 16 min on 16 vCPUs (Intel Xeon).", "Together these used 23 vCPU-hours."]}}